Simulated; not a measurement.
{"formula": "GeSiO4", "space_group": "P3_121", "property": "vacancy", "of": {"defect": "Ge vacancy", "charge": 0}, "method": {"name": "r²SCAN supercell, relaxed in a fixed cell", "program": "dft", "known_error": "In 25 pure metals the vacancy's energy was 0.3 eV from the measured one on average and up to 1.1 eV off, and five vacancies other than O's in compounds with a gap were 0.2 to 1.1 eV too low; no alloy or metallic compound was checked, and of magnetic compounds only two oxides, whose O vacancies were 0.3 and 0.9 eV too high."}, "notes": ["Only the neutral defect was calculated, though in a crystal with a gap a charged one may cost less.", "The remaining notes are on the crystal's structure and ground state.", "The gap in r²SCAN is typically 20 to 30% too narrow, by our tests."], "structure": {"cell": {"a": 4.95, "c": 11.063}, "sites": [["Ge", "3a", 0.4577, 0, "1/3"], ["Si", "3b", 0.4588, 0, "5/6"], ["O", "6c", 0.1063, 0.7015, 0.2791], ["O", "6c", 0.1254, 0.7195, 0.7867]], "relaxed_in": "r²SCAN", "starting_structure": "an ordered model of a disordered alloy, made by putting other elements into a structure from the Materials Project or the Crystallography Open Database and relaxing it with the learned potential PET-OMat"}, "values": {"formation_energy_with_its_atom_put_in_its_element_eV": null, "element_as": null, "change_of_net_moment_muB": null}, "ground_state": {"method": "r²SCAN", "program": "dft", "energy_above_hull_meV_per_atom": 41, "magnetic_order": "none"}, "notes_on_the_results": {"notes": ["Its energy isn't settled. Of the 79 atoms over 5.2 Å away, it moves 3 by more than the 0.5 Å that is allowed. The largest such move is O's 0.95 Å, so the supercell may be too small for it, or the crystal unstable. In a supercell of 126 atoms that repeats every 12.1 Å, the calculation gave 10.95 eV for the vacancy, against Ge (space group Fd-3m). A lone vacancy's energy in this crystal may be very different, so nothing here counts as a value. A learned potential (PET-OMat) gave DFT its first guess. Six further starting structures for DFT had a new bond or two between the vacancy's anions. Those gave no clearly lower form."]}, "run_times": {"this_property": ["The learned potential PET-OMat, relaxations of a supercell with a vacancy (125 atoms, 1 defect position): 3.5 min on 16 vCPUs (AMD EPYC).", "r²SCAN relaxation in a fixed cell, 11 runs (4 k-points): from 68 s (126 atoms, 10 steps) to 3.4 min (125 atoms, spin-polarised, 7 steps) on 16 vCPUs (AMD EPYC), summing to 20 min.", "r²SCAN single point, 23 runs: from 9 s (18 atoms, 84 k-points) to 81 s (125 atoms, 4 k-points, spin-polarised) on 16 vCPUs (AMD EPYC), summing to 20 min.", "r²SCAN single point (18 atoms, 28 k-points): 13 s on 4 vCPUs (AMD EPYC).", "Together these used 11 vCPU-hours.", "Its runs, timed or not, include those on the perfect crystal, but not any shared ones behind its element's energy."]}}